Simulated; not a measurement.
{"formula": "Ag5Hg4P8Cl5", "space_group": "C2/m", "property": "relaxed structure and formation energy", "method": {"name": "r²SCAN", "program": "dft", "known_error": "On compounds other than oxides and halides in our tests, it missed measured formation enthalpies by 0.06 eV per atom and volumes by 1.6% on average. Its competing phases and elements may have used any of our builds. Put on one zero, their energies agreed within 0.13 meV per atom in nine of ten, but about one magnetic run in fifty ended in another state."}, "notes": ["A learned potential took the relaxation's first steps, and DFT finished it. No distortion of lower symmetry was looked for, except any that an order of spins or orbitals brings, so the crystal may be unstable against one.", "The values with spin–orbit coupling rest on a further run, with no atom moved. All the others leave it out.", "The hull is built from a list of measured and predicted phases of these elements, in the same method. Most of those were relaxed by a learned potential and then loosely by DFT, which in a few left the potential's cell as it was.", "In our tests the cohesive energies of 22 transition metals missed by 0.4 eV per atom on average, and a compound carries its elements' errors in proportion.", "A label such as Ag1 counts that element's sites, in the structure's order.", "Our list of phases has no other structure of this formula, so none was compared.", "r²SCAN puts Cu's and Ag's filled d levels too high, so such a compound's gap is typically 0.6 to 1.1 eV too narrow, and can close."], "structure": {"cell": {"a": 14.527, "b": 11.011, "c": 6.302, "beta": 104.12}, "sites": [["Ag", "2a", 0, 0, 0], ["Ag", "4g", 0, 0.3553, 0], ["Ag", "4i", 0.2938, 0, 0.0547], ["Hg", "8j", 0.1542, 0.1716, 0.5321], ["P", "4i", 0.2595, 0, 0.6583], ["P", "4i", 0.3577, 0, 0.445], ["P", "8j", 0.0526, 0.3477, 0.4006], ["Cl", "2c", 0, 0, 0.5], ["Cl", "8j", 0.1395, 0.1656, 0.0239]], "relaxed_in": "r²SCAN", "before_relaxation": {"source": "a calculated one from the Materials Project", "space_group": "C2/m", "cell": {"a": 14.65, "b": 11.151, "c": 6.361, "beta": 103.58}, "sites": [["Ag", "2a", 0, 0, 0], ["Ag", "4g", 0, 0.3535, 0], ["Ag", "4i", 0.2955, 0, 0.0547], ["Hg", "8j", 0.1536, 0.1715, 0.533], ["P", "4i", 0.2596, 0, 0.6588], ["P", "4i", 0.3582, 0, 0.4457], ["P", "8j", 0.0527, 0.3488, 0.4003], ["Cl", "2c", 0, 0, 0.5], ["Cl", "8j", 0.1386, 0.1649, 0.023]]}}, "values": {"formation_energy_eV_per_atom": -0.376, "energy_above_hull_meV_per_atom": 0, "cohesive_energy_eV_per_atom": 2.64, "band_gap_eV": 1.38, "gap_is_direct": false, "least_direct_gap_eV": 1.43, "density_g_per_cm3": 6.0, "volume_Å3_per_atom": 22.22, "magnetic_order": "none", "formation_energy_with_spin_orbit_eV_per_atom": -0.38, "band_gap_with_spin_orbit_eV": 1.37, "least_direct_gap_with_spin_orbit_eV": 1.4, "dimensions_of_bonding": 3, "is_polar": false, "nearest_neighbours_Å": {"P–P": 2.19, "Ag–P": 2.41, "Hg–P": 2.44, "Ag–Cl": 2.7, "Hg–Cl": 2.9}, "neighbours": {"Ag1": "6 Cl (4 at 2.70 and 2 at 3.15 Å) [AgCl₆ octahedron, uneven bonds, angles 83 to 97°]", "Ag2": "2 P at 2.45 Å (176° apart), 2 Cl at 2.89 Å and 1 Ag at 3.19 Å [AgP₂Cl₂, with angles of 83, 87, 94 and 176°]", "Ag3": "2 P at 2.41 and 2.43 Å (170° apart) and 2 Cl at 2.86 Å [AgP₂Cl₂, with angles of 79, 88, 100 and 170°]", "Hg": "2 P at 2.44 and 2.46 Å (178° apart) and 3 Cl (1 at 2.90 and 2 at 3.16 Å)", "P1": "1 P at 2.19 Å, 1 Ag at 2.43 Å and 2 Hg at 2.44 Å", "P2": "3 P (1 at 2.19 and 2 at 2.20 Å) and 1 Ag at 2.41 Å", "P3": "2 P at 2.20 Å (100° apart), 1 Ag at 2.45 Å and 1 Hg at 2.46 Å", "Cl1": "4 Hg at 2.90 Å and 2 Ag at 3.15 Å", "Cl2": "3 Ag (1 at 2.70, 1 at 2.86 and 1 at 2.89 Å) and 2 Hg at 3.16 Å"}, "shortest_distances_of_other_pairs_Å": {"Hg–Hg": 3.38, "Ag–Hg": 3.91}, "lowest_mixture_of_other_formulas": [{"formula": "Ag2Hg3P4Cl3", "space_group": "C2/m", "share_of_atoms": 0.727, "formation_energy_eV_per_atom": -0.397, "structure_is_by_analogy": true}, {"formula": "Ag3P11", "space_group": "Cm", "share_of_atoms": 0.154, "formation_energy_eV_per_atom": -0.06, "structure_is_from": "the Materials Project"}, {"formula": "AgCl", "space_group": "Fm-3m", "share_of_atoms": 0.091, "formation_energy_eV_per_atom": -0.642, "structure_is_from": "the Materials Project"}, {"formula": "Ag", "share_of_atoms": 0.028}], "energy_above_that_mixture_meV_per_atom": -20}, "notes_on_the_results": {"notes": ["Through its 6 Cl, Ag1 shares edges with 4 Ag and 8 Hg, and corners with 2 Ag (Ag–Cl–Ag 180°). Through their 2 P and 2 Cl, Ag2 and Ag3 each share edges with 1 Ag and 2 Hg, and corners with 2 Ag (Ag–Cl–Ag 173°) and 2 Hg. Through its 2 P and 3 Cl, Hg shares edges with 4 Ag and 1 Hg, and corners with 2 Ag and 4 Hg (Hg–Cl–Hg 99 to 180°).", "The formation energy is relative to fcc Ag, solid Hg, black P (measured enthalpies usually start from red P or else from white P, which lies higher) and Cl₂ molecules.", "The relaxed crystal is itself among the listed phases, one from the Materials Project, and the Materials Project or the COD lists a sample in its space group.", "No moments survive from a start with parallel spins.", "The band gap is indirect, from the zone-boundary point k = (0.5, 0.5, 0) to a point near k = (0.71, 0, −0.35). The least direct gap lies at the zone-boundary point k = (1, 0, −0.5). Here k is in the reciprocal axes of the conventional cell."]}, "run_times": {"relaxation_and_ground_state": ["The learned potential PET-MAD, first guess at the structure, which DFT may not use (22 atoms): 10 s on 4 vCPUs (AMD EPYC).", "r²SCAN single point, 2 runs (22 atoms): 9 s (18 k-points) and 25 s (24 k-points, spin-polarised) on 4 vCPUs (AMD EPYC 9R45).", "r²SCAN relaxation, 2 runs (22 atoms): 30 s (24 k-points, 7 steps) and 67 s (80 k-points, 2 steps) on 4 vCPUs.", "r²SCAN single point with band energies, 5 runs (22 atoms, 24 k-points): from 22 s (bands at 15 k-points) to 85 s (bands at 55 k-points) on 4 vCPUs, summing to 4.0 min.", "r²SCAN+SOC single point with band energies (22 atoms, 18 k-points, bands at 10 k-points): 44 s on 4 vCPUs (AMD EPYC 9R45).", "Together these used 28 vCPU-minutes."]}}